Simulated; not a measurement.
{"formula": "Ba2Mn3As2O2", "space_group": "I4/mmm", "property": "surface energy and work function", "of": {"face": "(0 0 1)", "terminations": ["As, with 2 Mn at 1.47 Å beneath it as cut", "Ba, with MnO2 at 1.78 Å beneath it as cut"]}, "method": {"name": "r²SCAN on a slab", "program": "dft", "known_error": "In our r²SCAN tests on four faces of Fe and Ni, work functions were 0.25 to 1.0 eV too low, and Fe's mean surface energy matched measurement; other magnets' are untested."}, "notes": ["Those differ slightly, which adds to the error of any difference between the runs, and can by itself fail a check.", "The slab was started in the crystal's magnetic order, and no other was tried at the face.", "The surface stress is rough: in our test on one face of a metal, it went from 0.8 to 1.9 N/m with the mesh and the thickness.", "The moments are sizes, for each element's outermost atoms, however deep those lie. Each is within a sphere whose radius is about 0.4 of its atom's shortest bond, so a change in that bond at the face changes the value by that alone.", "The cut breaks 22.5 Ba–As (3.45 Å) bonds per nm², for the two new faces together.", "The slab's two sides differ, so its energy and stress are their means, and any pair of numbers is in the order of the terminations.", "The slab is bare and stoichiometric. A learned potential (PET-OMat) chose its cut and starting positions, from which r²SCAN relaxed it, with its middle held. A reconstruction may have been missed, and no other thickness was tried.", "The remaining notes are on the crystal's structure and ground state.", "r²SCAN can give a metal moments that are too large, or that the real one lacks, and can choose the wrong order.", "r²SCAN's large moments on Mn made several metals' volumes over 5% too large in our tests."], "caution": "The crystal's structure or ground state is in some doubt; see the notes after the results.", "values": {"mean_surface_energy_J_per_m2": 1.14, "work_function_eV": [5.39, 2.28], "mean_tensile_surface_stress_averaged_over_directions_N_per_m": 0.3, "outer_atoms_move_out_from_slab_middle_A": [{"As": -0.35}, {"Ba": -0.03}], "moment_within_spheres_of_topmost_atoms_μB": [{"Mn": 3.73}, {"Mn": 3.8}], "their_moment_within_spheres_in_the_crystal_μB": [{"Mn": 3.96}, {"Mn": 3.97}]}, "structure": {"cell": {"a": 4.213, "c": 19.961}, "sites": [["Ba", "4e", 0, 0, 0.411], ["Mn", "2a", 0, 0, 0], ["Mn", "4d", 0, 0.5, 0.25], ["As", "4e", 0, 0, 0.1766], ["O", "4c", 0, 0.5, 0]], "relaxed_in": "r²SCAN", "starting_structure": "a calculated one from the Materials Project", "slab": {"atoms": 18, "thickness_A": 20.0, "surface_cell": {"a": 4.21, "b": 4.22, "gamma": 90.0}}}, "ground_state": {"method": "r²SCAN", "program": "dft", "energy_above_hull_meV_per_atom": 0, "magnetic_order": "antiferromagnetic"}, "notes_on_the_results": {"notes": ["Another cut of this face gives 0.86 J/m², as the mean of its two sides.", "The remaining notes are on the crystal's structure and ground state.", "In its magnetic order, a distortion shifts atoms by up to 0.01 Å, which is averaged out in the structure that is given."]}, "run_times": {"this_property": ["The learned potential PET-OMat, first guess at the structure, which DFT may not use (18 atoms): 11 s on 4 vCPUs (AMD EPYC).", "The learned potential PET-OMat, screening and relaxations of candidate slabs, 5 runs: from 47 s (at most 96 atoms, 1 face) to 1.8 min (at most 96 atoms, 12 faces) on 16 vCPUs, summing to 5.1 min.", "r²SCAN relaxation in a fixed cell, 2 runs (spin-polarised, cell with vacuum, 6 steps): 65 s (18 atoms, 81 k-points) and 12 min (72 atoms, 14 k-points) on 16 vCPUs (AMD EPYC).", "r²SCAN relaxation in a fixed cell, 2 runs (72 atoms, 14 k-points, spin-polarised, cell with vacuum, 7 steps): 6.2 to 7.9 min each on 32 vCPUs (AMD EPYC).", "r²SCAN single point, 6 runs (spin-polarised): from 50 s (18 atoms, 676 k-points) to 13 min (72 atoms, 30 k-points, cell with vacuum) on 16 vCPUs (AMD EPYC), summing to 20 min.", "r²SCAN single point, 2 runs (72 atoms, 30 k-points, spin-polarised, cell with vacuum): 5.9 to 10 min each on 32 vCPUs (AMD EPYC).", "r²SCAN relaxation in a fixed cell (36 atoms, 49 k-points, spin-polarised, cell with vacuum, 6 steps): 37 min on 16 vCPUs (AMD EPYC).", "r²SCAN single point (36 atoms, 100 k-points, spin-polarised, cell with vacuum): 23 min on 16 vCPUs (AMD EPYC).", "Together these used 42 vCPU-hours.", "These runs were for 5 cuts of its faces together."]}}